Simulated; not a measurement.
{"formula": "AlSi2Te6", "space_group": "C2/c", "property": "relaxed structure and formation energy", "method": {"name": "r²SCAN+rVV10", "program": "dft", "known_error": "On crystals of molecules or chains in our tests, it missed measured formation enthalpies by 0.07 eV per atom and volumes by 3% on average. Its competing phases and elements may have used any of our builds. Put on one zero, their energies agreed within 0.13 meV per atom in nine of ten, but about one magnetic run in fifty ended in another state."}, "notes": ["The values with spin–orbit coupling rest on a further run, with no atom moved. All the others leave it out.", "The hull is built from a list of measured and predicted phases of these elements, in the same method. Most of those were relaxed by a learned potential and then loosely by DFT, which in a few left the potential's cell as it was.", "The states at the Fermi level are averaged over about 0.1 eV.", "A label such as Te1 counts that element's sites, in the structure's order.", "The formation energy is relative to fcc Al, diamond Si and trigonal Te.", "Our list of phases has no other structure of this formula, so none was compared."], "structure": {"cell": {"a": 14.037, "b": 11.979, "c": 7.426, "beta": 108.69}, "sites": [["Al", "4e", 0, 0.0622, 0.25], ["Si", "8f", 0.2425, 0.024, 0.2352], ["Te", "8f", 0.1034, 0.1178, 0.6478], ["Te", "8f", 0.1455, 0.2022, 0.2053], ["Te", "8f", 0.1319, 0.4886, 0.9403]], "relaxed_in": "r²SCAN+rVV10", "before_relaxation": {"source": "a calculated one from the Alexandria database", "space_group": "C2/c", "cell": {"a": 14.553, "b": 12.874, "c": 7.473, "beta": 108.61}, "sites": [["Al", "4e", 0, 0.0583, 0.25], ["Si", "8f", 0.2355, 0.0229, 0.2349], ["Te", "8f", 0.1, 0.1101, 0.6433], ["Te", "8f", 0.1416, 0.1905, 0.2091], ["Te", "8f", 0.1431, 0.4824, 0.9436]]}}, "values": {"formation_energy_eV_per_atom": -0.098, "energy_above_hull_meV_per_atom": 110, "cohesive_energy_eV_per_atom": 3.25, "band_gap_eV": 0.0, "states_at_fermi_level_per_eV_per_atom": 0.29, "unenhanced_sommerfeld_coefficient_mJ_per_K2_per_mol_of_atoms": 0.68, "density_g_per_cm3": 4.77, "volume_Å3_per_atom": 32.85, "magnetic_order": "none", "formation_energy_with_spin_orbit_eV_per_atom": -0.096, "band_gap_with_spin_orbit_eV": 0.0, "states_at_fermi_level_with_spin_orbit_per_eV_per_atom": 0.31, "dimensions_of_bonding": 1, "is_polar": false, "nearest_neighbours_Å": {"Si–Te": 2.5, "Al–Te": 2.74}, "neighbours": {"Al": "6 Te (2 at 2.74, 2 at 2.84 and 2 at 2.92 Å)", "Si": "4 Te (1 at 2.50, 2 at 2.51 and 1 at 2.52 Å) [SiTe₄ tetrahedron, angles 95 to 117°]", "Te1": "1 Si at 2.51 Å and 2 Al at 2.84 and 2.92 Å", "Te2": "1 Si at 2.50 Å and 1 Al at 2.74 Å (Si–Te–Al 83°)", "Te3": "2 Si at 2.51 and 2.52 Å (97° apart)"}, "shortest_distances_of_other_pairs_Å": {"Al–Si": 3.47, "Si–Si": 3.76}, "lowest_mixture_of_other_formulas": [{"formula": "AlSiTe3", "space_group": "P-31m", "share_of_atoms": 0.556, "formation_energy_eV_per_atom": -0.326, "structure_is_from": "the Materials Project"}, {"formula": "SiTe2", "space_group": "P2_1/c", "share_of_atoms": 0.333, "formation_energy_eV_per_atom": -0.082, "structure_is_by_analogy": true}, {"formula": "Te", "share_of_atoms": 0.111}], "energy_above_that_mixture_meV_per_atom": 110}, "notes_on_the_results": {"notes": ["DFT reaches this structure both by itself and after a learned potential has taken the relaxation's first steps. No distortion of lower symmetry was looked for, except any that an order of spins or orbitals brings, so the crystal may be unstable against one.", "Through its 6 Te, Al shares edges with 2 Al and 2 Si, and corners with 2 Si. Through its 4 Te, Si shares an edge with 1 Al, and corners with 1 Al and 2 Si (Si–Te–Si 97°).", "The strongest bonds, judged by their lengths, form chains, and the shortest contact between those is Te–Te at 3.87 Å.", "No lower state came from starting with parallel or opposed spins.", "Its electrons could fill whole bands, but these overlap the next by at least 0.86 eV."]}, "run_times": {"relaxation_and_ground_state": ["The learned potential PET-MAD, first guess at the structure, which DFT may not use (18 atoms): 16 s on 4 vCPUs (Intel Xeon).", "r²SCAN+rVV10 single point, 11 runs: from 12 s (18 atoms, 18 k-points, spin-polarised) to 27 s (36 atoms, 40 k-points, spin-polarised, light settings) on 16 vCPUs (AMD EPYC), summing to 3.5 min.", "r²SCAN+rVV10 relaxation, 4 runs (18 atoms): from 6 s (30 k-points, 2 steps) to 35 s (75 k-points, 9 steps) on 16 vCPUs (AMD EPYC), summing to 88 s.", "r²SCAN+rVV10 single point with band energies (18 atoms, 90 k-points, bands at 151 k-points): 42 s on 16 vCPUs (AMD EPYC).", "r²SCAN+rVV10 single point with density of states (18 atoms, 36 k-points, 288-point k-mesh for the density of states): 24 s on 16 vCPUs (AMD EPYC).", "r²SCAN+rVV10+SOC single point with density of states (18 atoms, 36 k-points, 288-point k-mesh for the density of states): 73 s on 16 vCPUs (AMD EPYC).", "Together these used 1.9 vCPU-hours."]}}